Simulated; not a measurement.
{"step": "Ru(C6H6)(chd)* → Ru(cyclo[CH2CHCHCHCHCH])(C6H6)* + H*", "covered_by": "O*, 8 in the cell, or 5.0 a nm²", "abbreviations": {"chd": "1,3-cyclohexadiene, C6H8", "C6H6": "benzene, C6H6"}, "face": "Ru(0001)", "about": "Part of a network of reactions for the thermal atomic layer deposition of Ru on itself. The slab was cut from the crystal at rev-vdW-DF2's lattice (a = 2.711, c = 4.276 Å), and is 6.4 Å thick, with its lowest 50% of atoms held. In rev-vdW-DF2's tests of this slab with Cl, CO and an adatom, a finer k-mesh than the energies' moved an energy of adsorption by up to 0.01 eV (0.5%), a wider cell (where the site was the same) by 0.01 eV (0.6%), and more held layers by 0.07 eV (3.3%), where the percentages are of those energies' mean size.", "method": "Plane-wave PAW DFT in our DFT code. rev-vdW-DF2 made the structures and vibrations, from starts that learned potentials proposed, and r²SCAN+rVV10, optB88-vdW and RPBE are single points on those structures. optB88-vdW is close kin to rev-vdW-DF2, so their agreement shows little. RPBE has no dispersion, so it binds large fragments too weakly, to the slab and to each other. A star marks what is adsorbed. Energies are electronic, with no zero-point energy unless they say so. PET-MAD ran with D3 dispersion. The slab is Ru100, with its lowest 50 atoms held, in a cell of 1.59 nm² by 27.5 Å, with a dipole correction. Its k-mesh is 2×2 shifted for structures and 3×3 shifted for energies, which are extrapolated from a Gaussian smearing of 0.2 eV. Each energy had a search for lower electronic states. rev-vdW-DF2's also tested for a magnet, and the other methods have spin only where it found one. In a bond or a structure the slab's atoms are marked (s) and the layer's (l), and z is from the slab's highest atom under the layer alone. Atoms count as bonded within 1.22 times the sum of their covalent radii plus 0.1 Å, and hollows of different stacking aren't told apart. Wavenumbers are with the slab held still, so by the reduced mass the stretch of a bond to one of its atoms is too low, by up to about half where that atom is much the lighter. The layer is held still too, so the stretch of a heavy atom's bond to one of its light atoms can be several times too low. The layer's copies are spectators, and whatever the equation names is added to them. Every structure has that same count, which stay whole on the slab but are arranged anew, and its energy is taken against the layer alone, as its own search arranged it, which needn't be the lowest way. What is added can squeeze the spectators into the rest of a small cell, which can cost more than on a wide face at this coverage. Only a metal atom that is added, bare or in a complex, may bond to spectators, and not if one of its ligands is their like. Any other bond to one counts as another species, and so as another step. Whether such a layer would form, or last at a process's temperature, isn't tested here. Each reactant and product is at its lowest found, in a cell of its own with the whole layer. But Ru(C6H6)(chd)* was sought by landing the free molecule, so a lower form may lie behind a barrier. A path may pass through such a form, and the values still count from the given one.", "the_layer_alone_in_rev-vdW-DF2": {"copies_by_their_bonds": {"O to 3 Ru": 8}}, "search": "The learned potential PET-MAD began 18 scans and 40 guesses with the bonds half made, tried tops in 64 further arrangements of the spectators, and refined the lowest. DFT tried 3 of its lowest paths, and a lower one may exist. Moves between sites, of the spectators too, are taken to be faster than the step.", "known_errors": ["Against 15 barriers of small molecules on Ru, Rh, Ir and NiAl, derived from measurements (three are those of functionals that match molecular beams, one of them RPBE), the mean absolute error was 0.41 eV (46% of the mean size) in rev-vdW-DF2, 0.50 (55%) in r²SCAN+rVV10, 0.35 (39%) in optB88-vdW and 0.16 (18%) in RPBE. On average rev-vdW-DF2 put the 7 from the gas 0.56 eV (77%) too low, the 5 splittings on the surface 0.29 eV (31%) too low and the 3 recombinations 0.28 eV (22%) too high. In rev-vdW-DF2, 29 differences between them of over 0.2 eV (0.87 on average) were 58% off, and 86% had the right sign. So rev-vdW-DF2 missed our pass mark (0.2 eV and 25%, with differences under 50% off and 85% right in sign). RPBE met it. Trends between faces are barely tested. No measured case had a halogen, a precursor or a large ligand, or was on Mo or a silicide.", "In all 26 whole reactions that were checked against tabulated enthalpies (of metal halides, carbonyls and RuO₄), all four methods put the way from the gaseous precursor to the film too far uphill, by a mean 1.6 to 1.9 eV a molecule (47% to 57% of the mean size). Their spread doesn't show this error, and how it's shared among the steps is unknown.", "That check is of clean faces. Among spectators only two values were checked, water's binding among O on Ru and CO's barrier to burning among O on Rh (with 0.44 of a layer, against the measured 0.5), and the mean absolute error was 0.18 eV (20% of the mean size) in rev-vdW-DF2, 0.33 (37%) in r²SCAN+rVV10, 0.18 (21%) in optB88-vdW and 0.27 (30%) in RPBE. These are too few for a pass.", "A lower arrangement may exist. A fragment that is no step's reactant has seldom had such a start.", "Of 161 random states and tops on covered faces, a search twice as long from another seed found one lower by over 0.1 eV for 29 (18%), by 1.12 eV at most, and only a higher one for 25. It found one for 1 of the 2 that had none.", "In 14 random cases with no spin in the narrower cells, VASP's r²SCAN+rVV10 gave the saddles' heights over their two ends within 0.008 eV of this program's on average (1.0% of their mean size), and 0.04 eV at worst."], "outcome": "The top is a saddle that was converged on DFT's forces, with a negative curvature along its mode. DFT relaxations from its two sides gave the structures before and after it. Those could stop at 0.05 eV/Å, so either may be a shelf and no true minimum.", "top_above_the_reactants_eV": {"covered": {"rev-vdW-DF2": 1.37, "r²SCAN+rVV10": 1.48, "optB88-vdW": 1.31, "RPBE": 1.13, "range": "0.35 eV, 26% of their mean size (0.17 eV without RPBE)"}, "clean": {"r²SCAN+rVV10": 1.35, "optB88-vdW": 1.15, "RPBE": 0.96}}, "top_above_the_free_molecule_eV": {"covered": {"rev-vdW-DF2": -0.26, "r²SCAN+rVV10": -0.52, "optB88-vdW": -0.28, "RPBE": 1.59, "range": "2.11 eV, 318% of their mean size (0.26 eV without RPBE)", "signs": "differ, but only by RPBE's"}, "clean": {"r²SCAN+rVV10": -0.8, "RPBE": 1.16}}, "rise_of_the_top_from_the_clean_face_eV": {"r²SCAN+rVV10": 0.28, "optB88-vdW": 0.23, "RPBE": 0.44, "signs": "agree"}, "rates": {"about": "By transition-state theory, at kT/h over the highest in free energy of the top and the two sides, with no tunnelling, diffusion or count of equivalent paths. Where two fragments meet, a constant is per site, and is to be multiplied by both coverages. The adsorbate's atoms vibrate harmonically on a rigid slab, with imaginary modes and those under 50 cm⁻¹ raised to that, which understates the entropy of what is loosely bound. They leave out the layer's own vibrations and the entropy of its arrangements. The products apart have no energy here, so no rise to them is counted.", "°C": [200, 300, 400], "forward": {"rev-vdW-DF2_zero_point_change_to_the_top_eV": -0.19, "rev-vdW-DF2_prefactor_over_the_top_at_300_°C_per_s": "2.9e+12", "log10_rate_constant_per_s": {"rev-vdW-DF2": [-0.2, 2.0, 3.6], "r²SCAN+rVV10": [-1.3, 1.1, 2.8], "optB88-vdW": [0.5, 2.6, 4.1], "RPBE": [2.4, 4.2, 5.5], "range": [3.7, 3.1, 2.7], "range_without_RPBE": [1.8, 1.5, 1.3]}}, "from_the_gas": {"about": "Of an ideal gas that is trapped at every collision, and then either leaves or takes this step, on 15 sites a nm². It assumes a free way to where the path begins, which may be a ready hole in the layer, so the real chance may be orders of magnitude lower.", "collisions_per_site_and_s_at_10_Pa": [5000.0, 4600.0, 4200.0], "log10_chance_per_collision_if_the_way_in_is_free": {"rev-vdW-DF2": [-1.3, -1.9, -2.3], "r²SCAN+rVV10": [0.0, -0.1, -0.5], "optB88-vdW": [-1.0, -1.7, -2.1], "RPBE": [-20.9, -18.1, -16.1], "range": [20.9, 18.0, 15.6], "range_without_RPBE": [1.3, 1.8, 1.8]}}}, "in_rev-vdW-DF2": {"apart": {"Ru(C6H6)(chd)*": "C to 1 Ru (×4)"}, "along_the_path": {"before": {"eV_against_the_top_on_the_structures_mesh": -0.51, "parting_C8–H10_Å": 1.14, "bonded": "H to 1 Ru"}, "top": {"eV_against_the_top_on_the_structures_mesh": 0.0, "parting_C8–H10_Å": 1.62, "bonded": "C to 1 Ru; H to 1 Ru (×2)"}, "after": {"eV_against_the_top_on_the_structures_mesh": -0.24, "parting_C8–H10_Å": 2.3, "bonded": "C to 1 Ru; H to 3 Ru; H to 1 Ru"}}, "at_the_top": {"bonds_to_the_slab_Å": {"C8–Ru(s)": [2.31], "H10–Ru(s)": [1.71], "H12–Ru(s)": [1.95]}, "own_bonds_Å": {"Ru1–C2": 2.13, "Ru1–C4": 2.13, "C2–C4": 1.43, "Ru1–C6": 2.2, "C4–C6": 1.44, "C6–C8": 1.52, "C8–C11": 1.51, "C11–H12": 1.16, "Ru1–C14": 2.16, "C2–C14": 1.44, "C11–C14": 1.51, "Ru1–C16": 2.26, "Ru1–C18": 2.24, "C16–C18": 1.42, "Ru1–C20": 2.26, "C18–C20": 1.42, "Ru1–C22": 2.25, "C20–C22": 1.41, "Ru1–C24": 2.23, "C22–C24": 1.42, "Ru1–C26": 2.21, "C16–C26": 1.42, "C24–C26": 1.42}, "bader_charge_e": 0.11, "bader_charges_e": {"Ru1": 0.64, "C2": -0.1, "C4": -0.1, "C6": -0.12, "C8": -0.13, "C11": 0.03, "C14": -0.11, "C16": -0.06, "C18": -0.07, "C20": -0.09, "C22": -0.07, "C24": -0.08, "C26": -0.07}, "work_function_eV": {"the_layer_alone": 5.69, "with_it": 4.34}, "wavenumbers_cm-1": "782i 31 42 54 59 70 111 135 165 174 266 294 331 346 356 382 399 410 429 468 539 552 586 598 605 613 635 748 780 816 821 831 851 860 885 897 910 915 922 935 968 972 990 993 996 1002 1009 1048 1087 1112 1116 1128 1129 1193 1212 1241 1287 1306 1307 1355 1377 1400 1414 1417 1424 1481 1493 1596 2317 2872 2907 2967 3039 3053 3069 3080 3082 3085 3093 3100 3104", "to_the_nearest_spectators_Å": ["H7–O(l) 2.38", "H9–O(l) 2.40", "H19–O(l) 2.63"]}}, "notes": ["In RPBE the reactant lies above the free molecule at this structure, so barriers and rates from that state mean little there."], "doubts": ["The barrier to getting through the layer from the gas has no estimate here, and may be what limits this step."], "run_times": ["a search for a fragment's layers with the learned potential PET-MAD (137 atoms): 3,325 s on 16 vCPUs (AMD EPYC).", "anneals by molecular dynamics, and relaxations with a learned potential, and not DFT (108 atoms): 91 s on one shared H100.", "relaxations with a learned potential, and not DFT (108 atoms): 1 s on one shared H100.", "rev-vdW-DF2 relaxation of a slab in our DFT code, 4 runs (108 atoms): 76 to 169 s each on 16 vCPUs (AMD EPYC).", "rev-vdW-DF2 single point on a slab in our DFT code, with a search for lower electronic states, 4 runs (108 to 135 atoms): 48 to 2,082 s each on 16 vCPUs (AMD EPYC, Intel Xeon).", "a search for a fragment's poses with the learned potential PET-MAD (127 atoms): 364 s on 16 vCPUs (AMD EPYC).", "a search for a step's saddles with the learned potential PET-MAD, 2 runs (127 to 135 atoms): 2,226 to 2,531 s each on 16 vCPUs (AMD EPYC, Intel Xeon).", "a search for a fragment's poses among spectators with the learned potential PET-MAD (135 atoms): 300 s on 16 vCPUs (AMD EPYC).", "rev-vdW-DF2 search for a saddle and its ends in our DFT code, with the learned potential PET-MAD choosing the steps (135 atoms): 5,559 s on 16 vCPUs (AMD EPYC).", "r²SCAN+rVV10 single point on a slab in our DFT code, with a search for lower electronic states, 2 runs (108 to 135 atoms): 284 to 1,296 s each on 16 vCPUs (AMD EPYC, Intel Xeon).", "optB88-vdW single point on a slab in our DFT code, with a search for lower electronic states, 2 runs (108 to 135 atoms): 93 to 176 s each on 16 vCPUs (AMD EPYC).", "RPBE single point on a slab in our DFT code, with a search for lower electronic states, 2 runs (108 to 135 atoms): 75 to 540 s each on 16 vCPUs (AMD EPYC, Intel Xeon).", "rev-vdW-DF2 force constants of an adsorbate by finite differences in our DFT code, 5 runs (135 atoms): 1,358 to 3,221 s each on 16 vCPUs (AMD EPYC, Intel Xeon)."]}